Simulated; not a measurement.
{"formula": "ScGeSe", "space_group": "P4/nmm", "property": "surface energy and work function", "of": {"face": "(1 0 2)", "termination": "Sc, with Ge at 0.18 Å beneath it as cut"}, "method": {"name": "r²SCAN on a slab", "program": "dft", "known_error": "In our r²SCAN tests, work functions were 0.2 eV too low on average and up to 0.7 (37 faces of 16 crystals), and five elements' mean surface energies within 21% of measurement; compounds' are untested."}, "notes": ["The surface stress is rough: in our test on one face of a metal, it went from 0.8 to 1.9 N/m with the mesh and the thickness.", "The cut breaks 14.3 Sc–Se (2.74 to 2.94 Å), 4.8 Ge–Ge (2.62 Å), 4.8 Sc–Ge (3.05 Å) and 4.8 Sc–Sc (3.70 Å) bonds per nm², for the two new faces together.", "The slab is bare and stoichiometric. A learned potential (PET-OMat) chose its cut and starting positions, from which r²SCAN relaxed it. A reconstruction may have been missed, and no other thickness was tried."], "caution": "Some of these results are doubtful; see the notes after them.", "structure": {"origin_choice": 2, "cell": {"a": 3.699, "c": 8.605}, "sites": [["Sc", "2c", 0.25, 0.25, 0.2817], ["Ge", "2a", 0.75, 0.25, 0], ["Se", "2c", 0.25, 0.25, 0.6235]], "relaxed_in": "r²SCAN", "starting_structure": "a calculated one from the Alexandria database", "slab": {"atoms": 30, "thickness_A": 14.0, "surface_cell": {"a": 3.7, "b": 11.35, "gamma": 90.0}}}, "values": {"surface_energy_J_per_m2": 0.54, "work_function_eV": 4.29, "tensile_surface_stress_averaged_over_directions_N_per_m": 0.0, "outer_atoms_move_out_from_slab_middle_A": {"Sc": -0.5}}, "ground_state": {"method": "r²SCAN", "program": "dft", "energy_above_hull_meV_per_atom": 140, "magnetic_order": "none"}, "notes_on_the_results": {"notes": ["Relaxing forms new Ge–Se bonds of 2.40 Å.", "It moves Se atoms by up to 1.8 Å, so the values are of a face that has rearranged, and may no longer end as it was cut."]}, "run_times": {"this_property": ["The learned potential PET-OMat, first guess at the structure, which DFT may not use (6 atoms): 10 s on 4 vCPUs (Intel Xeon).", "The learned potential PET-OMat, screening and relaxations of candidate slabs, 3 runs (at most 112 atoms): from 54 s (1 face) to 99 s (12 faces) on 16 vCPUs (AMD EPYC), summing to 3.5 min.", "r²SCAN relaxation in a fixed cell (12 atoms, 100 k-points, cell with vacuum, 4 steps): 26 s on 4 vCPUs (AMD EPYC).", "r²SCAN relaxation in a fixed cell, 2 runs (30 atoms, 40 k-points, cell with vacuum, 7 steps): 47 to 67 s each on 16 vCPUs (AMD EPYC).", "r²SCAN single point, 4 runs: from 8 s to 33 s (both of those: 6 atoms, 1,800 k-points) on 4 vCPUs, summing to 1.7 min.", "r²SCAN single point, 2 runs (30 atoms, cell with vacuum): 40 s (75 k-points) and 42 s (90 k-points) on 16 vCPUs (AMD EPYC).", "Together these used 1.9 vCPU-hours.", "These runs were for 3 cuts of its faces together."]}}